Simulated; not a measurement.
{"formula": "La2RhGa", "space_group": "P2_1/m", "property": "surface energy and work function", "of": {"face": "(1 0 -1)", "termination": "2 La, with Rh at 0.57 Å beneath it as cut"}, "method": {"name": "r²SCAN on a slab", "program": "dft", "known_error": "In our r²SCAN tests, work functions were 0.2 eV too low on average and up to 0.7 (37 faces of 16 crystals), and five elements' mean surface energies within 21% of measurement; compounds' are untested."}, "notes": ["The surface stress is rough: in our test on one face of a metal, it went from 0.8 to 1.9 N/m with the mesh and the thickness.", "The cut breaks 16.9 La–La (3.85 to 3.98 Å), 5.6 La–Ga (3.48 Å) and 5.6 La–Rh (3.26 Å) bonds per nm², for the two new faces together.", "The slab is bare and stoichiometric. A learned potential (PET-OMat) chose its cut and starting positions, from which r²SCAN relaxed it. A reconstruction may have been missed, and no other thickness was tried."], "values": {"surface_energy_J_per_m2": 0.65, "work_function_eV": 2.54, "tensile_surface_stress_averaged_over_directions_N_per_m": 1.3, "outer_atoms_move_out_from_slab_middle_A": {"La": 0.01}}, "structure": {"cell": {"a": 6.331, "b": 3.978, "c": 8.92, "beta": 110.98}, "sites": [["La", "2e", 0.1878, 0.25, 0.4075], ["La", "2e", 0.7228, 0.25, 0.9522], ["Rh", "2e", 0.1125, 0.25, 0.7922], ["Ga", "2e", 0.6529, 0.25, 0.2871]], "relaxed_in": "r²SCAN", "starting_structure": "a calculated one from the Alexandria database", "slab": {"atoms": 24, "thickness_A": 17.8, "surface_cell": {"a": 3.98, "b": 8.9, "gamma": 90.0}}}, "ground_state": {"method": "r²SCAN", "program": "dft", "energy_above_hull_meV_per_atom": 39, "magnetic_order": "none"}, "run_times": {"this_property": ["The learned potential PET-OMat, first guess at the structure, which DFT may not use (8 atoms): 9 s on 4 vCPUs (AMD EPYC).", "The learned potential PET-OMat, screening and relaxations of candidate slabs, 3 runs (at most 112 atoms): from 23 s (1 face) to 3.1 min (15 faces) on 16 vCPUs (AMD EPYC), summing to 4.1 min.", "r²SCAN relaxation in a fixed cell, 3 runs (cell with vacuum): from 37 s (16 atoms, 60 k-points, 6 steps) to 49 s (24 atoms, 50 k-points, 5 steps) on 16 vCPUs (AMD EPYC), summing to 2.2 min.", "r²SCAN single point, 6 runs: from 16 s (8 atoms, 1,078 k-points) to 60 s (16 atoms, 126 k-points, cell with vacuum) on 16 vCPUs, summing to 3.4 min.", "Together these used 2.6 vCPU-hours.", "These runs were for 3 cuts of its faces together."]}}